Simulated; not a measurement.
{"formula": "CrHf3Se8", "space_group": "R-3m", "property": "orbital make-up of the electronic states", "method": {"name": "r²SCAN+rVV10, with Löwdin's projections of the states", "program": "our DFT code", "known_error": "In our tests on 61 crystals, our DFT code and VASP agreed within 0.05 eV on a centre and 1 point on a share nine times in ten, but another choice of orbitals often changes a share by 10 to 60% of itself, and typically moves a centre by 0.1 eV, or by 0.3 for an early metal's d and 0.7 for a metal's p."}, "notes": ["Our DFT code projects the states on free atoms' orbitals, made orthogonal by Löwdin's method, and our own script averages over energy, so counts and shares are approximate.", "A shell's centre is the mean energy of the middle 80% of its filled states, over all its element's atoms, and its marks are the means around their 10% and 90% points. Its count includes its share of the bonds, so a formally empty shell has one too.", "Energies are from the Fermi level, and states are counted down to −17 eV. A shell may have gaps between its marks, so its centre is a mean and needn't be a level. Weight in a distant band can pull a mark far out, and the centre too.", "Densities of states are of both spins, and are converged to about 5%, except beside narrow peaks and in dips. Those at the Fermi level are averaged over about 0.1 eV, so beside a steep edge they take in its tail.", "The rest of the states lies in shells that aren't named, such as most elements' outer s, or in no orbital, as between the atoms. Most metals' empty p shells aren't projected on, so their neighbours' counts and shares take in part of that weight.", "These states are calculated without spin–orbit coupling, which would split Hf 5d and Se 4p.", "The remaining notes are on the crystal's structure and ground state.", "Without a U, r²SCAN+rVV10 can turn an insulating sulfide or selenide with moments into a metal, as r²SCAN did GaV₄S₈ in our tests, though most such metals had no gap in HSE06 either.", "r²SCAN+rVV10 can give a metal moments that are too large, or that the real one lacks, and can choose the wrong order."], "caution": "The crystal's structure or ground state is in some doubt; see the notes after the results.", "values": {"filled_shells": {"Cr 3d": {"electrons_per_atom": 4.8, "centre_eV": -1.84, "lower_mark_eV": -4.1, "upper_mark_eV": -0.5}, "Hf 5d": {"electrons_per_atom": 2.7, "centre_eV": null, "lower_mark_eV": null, "upper_mark_eV": -1.3}, "Se 4p": {"electrons_per_atom": 4.5, "centre_eV": -2.32, "lower_mark_eV": -4.1, "upper_mark_eV": -0.7}}, "states_at_the_fermi_level_per_eV_per_atom": 0.35, "mean_states_per_eV_per_atom_in_ranges_from_the_fermi_level": {"−1.5 to 0 eV": 0.76, "−0.3 to 0 eV": 0.39, "0 to 0.3 eV": 0.24, "0 to 1.5 eV": 0.086}, "shares_at_the_fermi_level_percent": {"Se 4p": 82, "Cr 3d": 9, "Hf 5d": 6, "the rest": 2}, "states_at_the_fermi_level_per_eV_per_atom_of_its_element": {"Cr 3d": 0.39, "Hf 5d": 0.078, "Se 4p": 0.43}}, "structure": {"cell": {"a": 7.361, "c": 18.88}, "sites": [["Cr", "3a", 0, 0, 0], ["Hf", "9e", 0.5, 0, 0], ["Se", "6c", 0, 0, 0.2487], ["Se", "18h", 0.1612, 0.8388, 0.0815]], "relaxed_in": "r²SCAN+rVV10", "starting_structure": "a calculated one from the Alexandria database"}, "ground_state": {"method": "r²SCAN+rVV10", "program": "our DFT code", "energy_above_hull_meV_per_atom": 50, "magnetic_order": "antiferromagnetic", "kind_of_order_is_decided_in_this_method": false}, "notes_on_the_results": {"notes": ["Part of Hf 5d lies far down, among the s bands, which pull its lower mark down to −10.7 eV, and can pull its centre too, which comes out at −3.32 eV, so neither is given as a value.", "Within 1.5 eV of the Fermi level the density of states, per eV and atom and averaged over about 0.1 eV, is highest (1.07) at −0.90 eV. Unaveraged, it is under 0.002, as in a gap or a very light band, from about +0.48 to +1.18 eV.", "The remaining notes are on the crystal's structure and ground state.", "The crystal's relaxation began in space group C2/m with 12 atoms in the primitive cell, and ended within 0.03 Å of the higher symmetry of space group R-3m.", "The magnetic order is undecided, since the lowest states are too close to rank with confidence.", "The ground state's Fermi level lies about 0.5 eV below a gap of about 0.7 eV, with 2 holes between them for every 24 atoms."]}, "run_times": {"this_property": ["Our DFT code, r²SCAN+rVV10 single point with density of states (24 atoms, 108 k-points, 726-point k-mesh for the density of states, spin-polarised): 4.7 min on 16 vCPUs (AMD EPYC)."]}}